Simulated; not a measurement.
{"formula": "Nb4P2S21", "space_group": "C2", "property": "relaxed structure and formation energy", "method": {"name": "r²SCAN+rVV10", "program": "dft", "known_error": "On layered crystals in our tests, it missed measured formation enthalpies by 0.08 eV per atom and volumes by 1.9% on average. Its competing phases and elements may have used any of our builds. Put on one zero, their energies agreed within 0.13 meV per atom in nine of ten, but about one magnetic run in fifty ended in another state."}, "notes": ["A learned potential took the relaxation's first steps, and DFT finished it. No distortion of lower symmetry was looked for, except any that an order of spins or orbitals brings, so the crystal may be unstable against one.", "The hull is built from a list of measured and predicted phases of these elements, in the same method. Most of those were relaxed by a learned potential and then loosely by DFT, which in a few left the potential's cell as it was.", "In our tests the cohesive energies of 22 transition metals missed by 0.4 eV per atom on average, and a compound carries its elements' errors in proportion.", "A label such as Nb1 counts that element's sites, in the structure's order.", "The formation energy is relative to bcc Nb, black P (measured enthalpies usually start from red P or else from white P, which lies higher) and orthorhombic S₈.", "Our list of phases has no other structure of this formula, so none was compared.", "The relaxed crystal is itself among the listed phases, one from the Materials Project.", "The gap in r²SCAN+rVV10 is typically 20 to 30% too narrow, by our tests."], "values": {"formation_energy_eV_per_atom": -0.661, "energy_above_hull_meV_per_atom": 0, "cohesive_energy_eV_per_atom": 4.32, "band_gap_eV": 1.44, "gap_is_direct": true, "least_direct_gap_eV": 1.44, "density_g_per_cm3": 2.95, "volume_Å3_per_atom": 23.06, "magnetic_order": "none", "dimensions_of_bonding": 2, "is_polar": true, "nearest_neighbours_Å": {"P–S": 2.01, "S–S": 2.02, "Nb–S": 2.47}, "neighbours": {"Nb1, Nb2, Nb3 and Nb4": "8 S at 2.47 to 2.70 Å and 1 Nb at 2.86 Å", "P1 and P2": "4 S at 2.01 to 2.14 Å", "S1": "2 S at 2.05 and 2.06 Å (100° apart)", "S2 and S3": "1 S at 2.05 to 2.06 Å and 1 P at 2.13 to 2.14 Å (S–S–P 98°)", "S4, S5, S6, S9, S14, S15, S16, S17, S18, S19, S20 and S21": "1 S at 2.02 to 2.05 Å and 2 Nb at 2.47 to 2.59 Å", "S7 and S8": "1 P at 2.05 Å and 2 Nb at 2.69 to 2.70 Å", "S10, S11, S12 and S13": "1 P at 2.01 Å and 1 Nb at 2.59 to 2.62 Å (P–S–Nb 88 to 89°)"}, "lowest_mixture_of_other_formulas": [{"formula": "Nb2PS10", "space_group": "P2_12_12", "share_of_atoms": 0.963, "formation_energy_eV_per_atom": -0.686, "structure_is_from": "the Materials Project"}, {"formula": "S", "share_of_atoms": 0.037}], "energy_above_that_mixture_meV_per_atom": 0}, "structure": {"cell": {"a": 26.099, "b": 7.507, "c": 13.047, "beta": 103.06}, "sites": [["Nb", "4c", 0.1427, 0, 0.1776], ["Nb", "4c", 0.1427, 0.878, 0.97], ["Nb", "4c", 0.1427, 0.0035, 0.4702], ["Nb", "4c", 0.1435, 0.88, 0.678], ["P", "4c", 0.1087, 0.3307, 0.3083], ["P", "4c", 0.1103, 0.549, 0.8081], ["S", "4c", 0.0015, 0.4396, 0.1541], ["S", "4c", 0.0547, 0.3355, 0.7755], ["S", "4c", 0.0528, 0.5428, 0.2837], ["S", "4c", 0.0719, 0.8138, 0.0689], ["S", "4c", 0.0719, 0.064, 0.5689], ["S", "4c", 0.0727, 0.0685, 0.014], ["S", "4c", 0.0721, 0.087, 0.2919], ["S", "4c", 0.0729, 0.7913, 0.7904], ["S", "4c", 0.0736, 0.8088, 0.5154], ["S", "4c", 0.1482, 0.5342, 0.96], ["S", "4c", 0.1499, 0.343, 0.1955], ["S", "4c", 0.1486, 0.3506, 0.4586], ["S", "4c", 0.1536, 0.5346, 0.6992], ["S", "4c", 0.1593, 0.1005, 0.8326], ["S", "4c", 0.1595, 0.7807, 0.3319], ["S", "4c", 0.2113, 0.8928, 0.8548], ["S", "4c", 0.2108, 0.9905, 0.3546], ["S", "4c", 0.2126, 0.0658, 0.083], ["S", "4c", 0.2123, 0.0757, 0.6281], ["S", "4c", 0.2125, 0.808, 0.1281], ["S", "4c", 0.2134, 0.818, 0.5829]], "relaxed_in": "r²SCAN+rVV10", "before_relaxation": {"source": "a calculated one from the Materials Project", "space_group": "C2", "cell": {"a": 26.83, "b": 7.771, "c": 13.138, "beta": 102.84}, "sites": [["Nb", "4c", 0.1414, 0, 0.1777], ["Nb", "4c", 0.1412, 0.8823, 0.9698], ["Nb", "4c", 0.1418, 0.0029, 0.4701], ["Nb", "4c", 0.1422, 0.8831, 0.678], ["P", "4c", 0.1081, 0.3203, 0.3085], ["P", "4c", 0.1087, 0.5636, 0.8081], ["S", "4c", 0.0021, 0.4433, 0.1602], ["S", "4c", 0.0554, 0.3555, 0.7741], ["S", "4c", 0.0546, 0.5271, 0.289], ["S", "4c", 0.0721, 0.8201, 0.0691], ["S", "4c", 0.0727, 0.0628, 0.5694], ["S", "4c", 0.0727, 0.0655, 0.0154], ["S", "4c", 0.0729, 0.0854, 0.2928], ["S", "4c", 0.0731, 0.7977, 0.7913], ["S", "4c", 0.0737, 0.8173, 0.5161], ["S", "4c", 0.1457, 0.5481, 0.9582], ["S", "4c", 0.1471, 0.3336, 0.1951], ["S", "4c", 0.1477, 0.3397, 0.4565], ["S", "4c", 0.1507, 0.5475, 0.6998], ["S", "4c", 0.1586, 0.0969, 0.8324], ["S", "4c", 0.1588, 0.7875, 0.3322], ["S", "4c", 0.208, 0.8943, 0.8543], ["S", "4c", 0.2079, 0.991, 0.3536], ["S", "4c", 0.2097, 0.0637, 0.0829], ["S", "4c", 0.2099, 0.07, 0.6274], ["S", "4c", 0.2095, 0.8153, 0.1268], ["S", "4c", 0.2105, 0.8218, 0.5827]]}}, "notes_on_the_results": {"notes": ["Through its 8 S, each Nb shares faces with 2 Nb, and an edge with 1 P. Through its 4 S, each P shares edges with 2 Nb.", "The strongest bonds, judged by their lengths, form layers, and the shortest contact between those is S–S at 3.15 Å.", "No moments survive from a start with parallel spins.", "The band gap is direct, at the zone-boundary point k = (0.5, 0.5, 0). Here k is in the reciprocal axes of the conventional cell."]}, "run_times": {"relaxation_and_ground_state": ["The learned potential PET-MAD, first guess at the structure, which DFT may not use (54 atoms): 14 s on 4 vCPUs (Intel Xeon).", "r²SCAN+rVV10 single point (54 atoms, 9 k-points, spin-polarised): 22 s on 16 vCPUs (AMD EPYC).", "r²SCAN+rVV10 relaxation (54 atoms, 9 k-points, 11 steps): 3.7 min on 4 vCPUs (Intel Xeon 6975P-C).", "r²SCAN+rVV10 relaxation (54 atoms, 36 k-points, 2 steps): 4 s on one H100 GPU.", "r²SCAN+rVV10 single point with band energies, 2 runs (54 atoms, 9 k-points, bands at 37 k-points): 41 to 45 s each on 16 vCPUs (AMD EPYC).", "r²SCAN+rVV10 single point with band energies (54 atoms, 9 k-points, bands at 17 k-points): 4 s on one H100 GPU.", "Together these used 45 vCPU-minutes and 8 s of an H100."]}}